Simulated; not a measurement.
{"material": "amorphous Hf₀.₅Mg₀.₅O₀.₉₁N₀.₃₉ on InGaAs₂", "family": "amorphous insulators on silicon, germanium and other cubic channels", "design": {"channel": "InGaAs2", "host": "Hf", "guest": "Mg", "share": 0.5, "nitrogen": 0.3}, "what": "one periodic stack of amorphous Hf₀.₅Mg₀.₅O₀.₉₁N₀.₃₉ and InGaAs₂(001), with two interfaces", "formula": "Ga24Hf34In24Mg34As40N30O69", "method": "A stack is periodic, with two abrupt interfaces on InGaAs₂(001), and has no native oxide, interlayer, hydrogen or fixed charge. Both of the channel's faces end in Ga and In. The insulator has just enough extra anions to take the electrons of the faces' cut bonds. The channel is an unstrained, ordered cell of eight atoms, and not a random alloy. The insulator was melted and quenched between the faces by the learned potential PET-MAD, with every mass set to 25 u, under restraints that keep the channel whole, its back bonds free of anions, the anions apart and the film unpolarised. Then r²SCAN relaxed it for up to about eight steps at one k-point, with the channel's inner planes held, and lined up the two sides by the potentials at their atoms. The insulator's edges are medians over 6 cells of the glass alone, which PET-MAD quenched and r²SCAN relaxed. They are from PBE0 with 1/ε∞ of exact exchange, in one snapshot of PET-MAD's zero-point and 300 K vibrations. The channel's edges are HSE06's at r²SCAN's lattice, with the valence edge raised as spin–orbit coupling raises r²SCAN's. The code is our DFT code, but for the channel's lattice and spin–orbit shift and the glass's ε∞, which are VASP's.", "check_against_measurements": {"summary": "This method failed its check, against internal photoemission from one group on 12 channels and photoemission from seven groups on silicon. Between channels, a change in the insulator's conduction edge over the channel's valence edge was 0.68 eV off (root mean square), where 0.5 was allowed and predicting no change gives 0.70. A change of insulator was 0.69 eV off for electrons, against 0.64, and 0.87 for holes, against 0.92. Without silica, both were about twice as far off as predicting no change. Against internal photoemission, the conduction edges of insulators other than silica lay 0.5 eV too low on silicon, on average, and 0.5 eV too high on germanium. Barriers for holes were 0.7 eV too high on average, and Al₂O₃'s and HfO₂'s on silicon 0.9 to 2.3 eV too high. Nine of the alloy channels weren't compared, SiGe among them. The channel's gap, which the barrier for electrons subtracts, is unchecked, as are the density, the permittivity and the bonds.", "properties": {}}, "caveats": ["The potential feels no long-range field, and it sets where the ions near the interface end up, and so the interface's dipole. Melting eight pairs again in r²SCAN moved their mean barriers by up to 0.7 eV, and the standard errors leave that out.", "A stack has a gap if r²SCAN gives it over 0.3 eV at its one k-point. The others are averaged in, and the mean is unsound if they are the majority.", "By our own rule, a cell is partly crystallised if its cations' strongest Bragg peak is over half a perfect crystal's. Glassy ones have 0.15 to 0.4 of it, and some lie between.", "The hybrid's gaps of these glasses can miss those of real films by about 2 eV either way. Silica's is 9.9 eV against a measured 8.9 (Afanas'ev and Stesmans, 2000)."], "against_photoemission": "This very pair wasn't compared. In the check's HfO₂ on InGaAs₂, the insulator's conduction edge over the channel's valence edge is within 0.1 eV of one group's measured value, and the barrier for holes is 0.55 eV above what follows from that group's gap of the insulator. Nitrogen moves the valence edge, and this design may miss by another amount.", "this_stack": {"electron_barrier_ev": 2.323, "hole_barrier_ev": 1.515, "r2scan_gap_at_one_k_point_ev": 1.331}, "mean_of_all_stacks": {"electron_barrier_ev": 2.397, "hole_barrier_ev": 1.441, "percent_with_a_gap": 100.0}, "partly_crystallised": false, "strongest_bragg_peak_of_the_cations": 0.183, "mean_atom_of_the_channel_faces": {"bonds_to_insulator_anions": 2.062, "bonds_to_insulator_cations": 0.5, "bonds_along_the_face": 0.125, "share_with_under_four_bonds": 0.125}, "largest_force_left_ev_angstrom": 0.2, "quench_ps": 13.8, "structure_from_learned_potential": {"lattice_angstrom": [[11.782, 0.0, 0.0], [0.0, 11.782, 0.0], [0.0, 0.0, 32.78]], "sites_fractional": [["Ga", 0.0204, 0.9949, 0.4454], ["In", 0.2154, 0.2337, 0.4594], ["Ga", 0.9783, 0.4826, 0.4552], ["In", 0.2878, 0.7979, 0.4444], ["Ga", 0.476, 0.9781, 0.4363], ["In", 0.7941, 0.2726, 0.4702], ["Ga", 0.5377, 0.5357, 0.4281], ["In", 0.7341, 0.7271, 0.4554], ["As", 0.1131, 0.3754, 0.4092], ["As", 0.381, 0.1423, 0.4081], ["As", 0.1232, 0.8741, 0.3988], ["As", 0.3787, 0.6346, 0.4001], ["As", 0.63, 0.3624, 0.4076], ["As", 0.8801, 0.1286, 0.4108], ["As", 0.6238, 0.8698, 0.403], ["As", 0.8836, 0.6244, 0.4074], ["Ga", 0.9973, 0.2475, 0.3626], ["In", 0.2575, 0.0111, 0.3583], ["Ga", 0.9984, 0.7462, 0.3592], ["In", 0.2441, 0.4948, 0.3597], ["Ga", 0.5054, 0.2546, 0.3601], ["In", 0.7554, 0.0077, 0.3604], ["Ga", 0.503, 0.7533, 0.3566], ["In", 0.7507, 0.4987, 0.36], ["As", 0.1151, 0.125, 0.3145], ["As", 0.385, 0.375, 0.3145], ["As", 0.1151, 0.625, 0.3145], ["As", 0.385, 0.875, 0.3145], ["As", 0.6151, 0.125, 0.3145], ["As", 0.885, 0.375, 0.3145], ["As", 0.6151, 0.625, 0.3145], ["As", 0.885, 0.875, 0.3145], ["Ga", 0.0, 0.0, 0.2696], ["In", 0.25, 0.25, 0.2696], ["Ga", 0.0, 0.5, 0.2696], ["In", 0.25, 0.75, 0.2696], ["Ga", 0.5, 0.0, 0.2696], ["In", 0.75, 0.25, 0.2696], ["Ga", 0.5, 0.5, 0.2696], ["In", 0.75, 0.75, 0.2696], ["As", 0.1151, 0.375, 0.2246], ["As", 0.385, 0.125, 0.2246], ["As", 0.1151, 0.875, 0.2246], ["As", 0.385, 0.625, 0.2246], ["As", 0.6151, 0.375, 0.2246], ["As", 0.885, 0.125, 0.2246], ["As", 0.6151, 0.875, 0.2246], ["As", 0.885, 0.625, 0.2246], ["Ga", 0.0, 0.25, 0.1797], ["In", 0.25, 0.0, 0.1797], ["Ga", 0.0, 0.75, 0.1797], ["In", 0.25, 0.5, 0.1797], ["Ga", 0.5, 0.25, 0.1797], ["In", 0.75, 0.0, 0.1797], ["Ga", 0.5, 0.75, 0.1797], ["In", 0.75, 0.5, 0.1797], ["As", 0.1151, 0.125, 0.1348], ["As", 0.385, 0.375, 0.1348], ["As", 0.1151, 0.625, 0.1348], ["As", 0.385, 0.875, 0.1348], ["As", 0.6151, 0.125, 0.1348], ["As", 0.885, 0.375, 0.1348], ["As", 0.6151, 0.625, 0.1348], ["As", 0.885, 0.875, 0.1348], ["Ga", 0.0014, 0.9994, 0.0905], ["In", 0.2488, 0.2537, 0.0893], ["Ga", 0.9917, 0.5063, 0.0903], ["In", 0.2522, 0.7518, 0.0879], ["Ga", 0.4999, 0.9994, 0.089], ["In", 0.7475, 0.2529, 0.0879], ["Ga", 0.4891, 0.5102, 0.0901], ["In", 0.7526, 0.7487, 0.0882], ["As", 0.1066, 0.3792, 0.0472], ["As", 0.3849, 0.1284, 0.0418], ["As", 0.14, 0.9069, 0.0459], ["As", 0.3856, 0.6307, 0.0415], ["As", 0.6162, 0.3984, 0.0471], ["As", 0.8696, 0.1039, 0.0471], ["As", 0.6187, 0.8814, 0.0428], ["As", 0.8927, 0.6327, 0.0415], ["Ga", 0.9965, 0.2296, 0.0108], ["In", 0.2319, 0.0691, 0.9867], ["Ga", 0.0296, 0.7784, 0.0042], ["In", 0.2031, 0.5449, 0.0051], ["Ga", 0.4978, 0.2712, 0.0074], ["In", 0.7806, 0.945, 0.9906], ["Ga", 0.5849, 0.7498, 0.9853], ["In", 0.7036, 0.5566, 0.9973], ["N", 0.9675, 0.9596, 0.7323], ["O", 0.4413, 0.0375, 0.8406], ["N", 0.1738, 0.4179, 0.7875], ["N", 0.0296, 0.1017, 0.5736], ["O", 0.7574, 0.476, 0.6149], ["O", 0.8385, 0.6758, 0.8019], ["N", 0.6093, 0.104, 0.7116], ["O", 0.8884, 0.6631, 0.5581], ["O", 0.0013, 0.0003, 0.8108], ["O", 0.753, 0.3179, 0.6744], ["N", 0.4134, 0.9003, 0.4806], ["Hf", 0.8685, 0.2843, 0.8572], ["Hf", 0.2571, 0.5309, 0.7528], ["O", 0.7991, 0.1266, 0.8372], ["N", 0.6279, 0.7662, 0.6077], ["Hf", 0.7732, 0.2305, 0.9483], ["Mg", 0.0082, 0.6386, 0.6763], ["Hf", 0.5367, 0.237, 0.7392], ["Hf", 0.5961, 0.0221, 0.813], ["Hf", 0.6768, 0.8933, 0.5664], ["Mg", 0.8007, 0.349, 0.7324], ["O", 0.483, 0.2354, 0.8841], ["Hf", 0.8836, 0.3581, 0.6327], ["O", 0.615, 0.2307, 0.9714], ["N", 0.2657, 0.3344, 0.6163], ["Mg", 0.0939, 0.8974, 0.7759], ["N", 0.9179, 0.3852, 0.4951], ["Hf", 0.7179, 0.496, 0.8953], ["O", 0.8955, 0.7036, 0.7189], ["Hf", 0.1268, 0.6171, 0.9165], ["Hf", 0.5731, 0.939, 0.7175], ["O", 0.6534, 0.3977, 0.7579], ["N", 0.7089, 0.3148, 0.8988], ["Mg", 0.7944, 0.0013, 0.8791], ["Mg", 0.542, 0.333, 0.9279], ["O", 0.0229, 0.6016, 0.4911], ["Mg", 0.1964, 0.9371, 0.8889], ["N", 0.1497, 0.0552, 0.6612], ["Hf", 0.8957, 0.8754, 0.688], ["O", 0.4746, 0.7506, 0.9397], ["O", 0.3262, 0.6906, 0.7828], ["Mg", 0.9389, 0.7489, 0.8435], ["N", 0.8715, 0.1895, 0.7398], ["N", 0.8905, 0.4666, 0.7642], ["Mg", 0.1319, 0.1928, 0.6248], ["O", 0.2533, 0.9165, 0.7426], ["O", 0.8357, 0.7045, 0.6401], ["O", 0.4296, 0.449, 0.5405], ["O", 0.683, 0.0552, 0.5848], ["O", 0.4673, 0.5059, 0.6257], ["Mg", 0.8523, 0.0736, 0.6032], ["Mg", 0.7384, 0.6786, 0.6881], ["N", 0.1098, 0.089, 0.4773], ["O", 0.4014, 0.3323, 0.9656], ["Mg", 0.4597, 0.5166, 0.8333], ["O", 0.2327, 0.2787, 0.8895], ["O", 0.8244, 0.5445, 0.9432], ["O", 0.4883, 0.1731, 0.5447], ["Hf", 0.7435, 0.522, 0.7969], ["Mg", 0.4929, 0.7399, 0.7987], ["N", 0.0792, 0.1467, 0.9716], ["O", 0.1212, 0.5704, 0.5715], ["O", 0.8707, 0.8574, 0.8814], ["N", 0.2343, 0.9075, 0.828], ["O", 0.6661, 0.3254, 0.5142], ["Hf", 0.8719, 0.0547, 0.7795], ["O", 0.3114, 0.5766, 0.9428], ["O", 0.7347, 0.947, 0.7831], ["O", 0.2618, 0.1528, 0.8188], ["Mg", 0.976, 0.5082, 0.5393], ["N", 0.9322, 0.8594, 0.9681], ["N", 0.4979, 0.3645, 0.6941], ["Hf", 0.4734, 0.8334, 0.6225], ["O", 0.6396, 0.5522, 0.6834], ["Mg", 0.1449, 0.4041, 0.8471], ["Hf", 0.3453, 0.442, 0.6643], ["N", 0.3482, 0.7359, 0.6006], ["O", 0.1922, 0.5702, 0.8607], ["Mg", 0.5229, 0.7595, 0.495], ["Hf", 0.8506, 0.7494, 0.9268], ["O", 0.5871, 0.1905, 0.7989], ["N", 0.6017, 0.6111, 0.4711], ["O", 0.2186, 0.5572, 0.6474], ["N", 0.6213, 0.6444, 0.7689], ["O", 0.4959, 0.9233, 0.5714], ["O", 0.3858, 0.5935, 0.7087], ["Hf", 0.6577, 0.2131, 0.5604], ["Mg", 0.0114, 0.3268, 0.7746], ["O", 0.3853, 0.1638, 0.7484], ["O", 0.4178, 0.4684, 0.7781], ["N", 0.0701, 0.7316, 0.8033], ["Mg", 0.1864, 0.6889, 0.6112], ["Hf", 0.332, 0.9988, 0.792], ["N", 0.6918, 0.8223, 0.947], ["O", 0.1152, 0.608, 0.726], ["Mg", 0.431, 0.0258, 0.5306], ["Hf", 0.22, 0.7307, 0.8322], ["N", 0.1196, 0.4498, 0.9374], ["Mg", 0.9864, 0.0159, 0.9406], ["Mg", 0.7647, 0.1464, 0.6903], ["Hf", 0.9794, 0.6195, 0.7646], ["O", 0.2187, 0.772, 0.8983], ["O", 0.8726, 0.3185, 0.9876], ["N", 0.1412, 0.695, 0.9759], ["Hf", 0.3486, 0.1467, 0.8767], ["N", 0.1124, 0.8114, 0.5717], ["Hf", 0.7482, 0.6319, 0.5928], ["Mg", 0.2839, 0.995, 0.6905], ["Mg", 0.5999, 0.4745, 0.5123], ["O", 0.6747, 0.8264, 0.5105], ["O", 0.5664, 0.3072, 0.6002], ["N", 0.4978, 0.9131, 0.7749], ["N", 0.1153, 0.1909, 0.747], ["Hf", 0.2932, 0.4067, 0.9268], ["N", 0.4367, 0.8905, 0.6817], ["O", 0.4845, 0.6882, 0.8571], ["O", 0.3996, 0.6955, 0.5255], ["Mg", 0.7432, 0.7795, 0.7685], ["Mg", 0.0864, 0.2193, 0.9138], ["Hf", 0.6098, 0.4084, 0.6482], ["Hf", 0.5354, 0.5219, 0.7338], ["O", 0.9284, 0.2804, 0.914], ["Hf", 0.285, 0.8188, 0.5462], ["Mg", 0.9422, 0.7813, 0.5999], ["O", 0.0788, 0.0574, 0.8917], ["Hf", 0.2484, 0.2708, 0.7645], ["O", 0.9761, 0.6631, 0.8954], ["O", 0.9913, 0.4898, 0.6499], ["O", 0.8593, 0.028, 0.661], ["O", 0.9961, 0.2472, 0.6576], ["O", 0.8173, 0.0671, 0.9357], ["O", 0.5851, 0.5011, 0.9336], ["N", 0.0237, 0.2765, 0.836], ["Mg", 0.4558, 0.592, 0.9135], ["Mg", 0.0931, 0.1171, 0.834], ["O", 0.7182, 0.8402, 0.7078], ["Mg", 0.9153, 0.0097, 0.5277], ["O", 0.2801, 0.989, 0.5532], ["Mg", 0.9502, 0.4255, 0.9496], ["Mg", 0.5974, 0.294, 0.8462], ["Mg", 0.9294, 0.2558, 0.5453], ["O", 0.028, 0.8076, 0.6524], ["Mg", 0.1019, 0.9522, 0.6143], ["Hf", 0.1646, 0.1034, 0.534], ["O", 0.6176, 0.4653, 0.8398], ["Hf", 0.5983, 0.7919, 0.8941], ["O", 0.6399, 0.9363, 0.8646], ["O", 0.9902, 0.3775, 0.5807], ["O", 0.8111, 0.2415, 0.5942], ["O", 0.964, 0.8894, 0.4892], ["Mg", 0.3481, 0.7759, 0.7258], ["Hf", 0.1255, 0.4511, 0.6116], ["Hf", 0.4505, 0.5953, 0.5721], ["O", 0.7153, 0.6737, 0.8841], ["O", 0.192, 0.772, 0.4967], ["O", 0.6132, 0.581, 0.5581], ["O", 0.8527, 0.9109, 0.5747], ["Hf", 0.3808, 0.3015, 0.564], ["O", 0.4011, 0.4551, 0.8838], ["O", 0.8157, 0.1455, 0.5196], ["Mg", 0.305, 0.7442, 0.952], ["N", 0.2578, 0.2473, 0.5248], ["Hf", 0.0347, 0.7534, 0.517], ["Hf", 0.0244, 0.1191, 0.7022], ["O", 0.8332, 0.4546, 0.8478], ["O", 0.3026, 0.0403, 0.9226], ["O", 0.2672, 0.388, 0.7154]]}, "structure_after_r2scan": {"lattice_angstrom": [[11.782, 0.0, 0.0], [0.0, 11.782, 0.0], [0.0, 0.0, 32.78]], "sites_fractional": [["Ga", 0.024, 0.9873, 0.4464], ["In", 0.2196, 0.2257, 0.4619], ["Ga", 0.983, 0.4704, 0.4564], ["In", 0.2899, 0.7947, 0.4442], ["Ga", 0.4785, 0.9712, 0.4366], ["In", 0.8025, 0.2577, 0.4719], ["Ga", 0.5363, 0.5279, 0.4272], ["In", 0.7354, 0.7152, 0.4547], ["As", 0.1168, 0.3663, 0.41], ["As", 0.3832, 0.1375, 0.4088], ["As", 0.1242, 0.8683, 0.3988], ["As", 0.3792, 0.6315, 0.3996], ["As", 0.6287, 0.3549, 0.4073], ["As", 0.8843, 0.122, 0.4111], ["As", 0.6262, 0.8632, 0.4027], ["As", 0.8885, 0.6171, 0.4078], ["Ga", 0.9981, 0.2449, 0.3629], ["In", 0.2561, 0.0092, 0.3592], ["Ga", 0.9966, 0.7433, 0.3593], ["In", 0.2421, 0.492, 0.3603], ["Ga", 0.5038, 0.2524, 0.3599], ["In", 0.7541, 0.0055, 0.3609], ["Ga", 0.5019, 0.7516, 0.3567], ["In", 0.7491, 0.4966, 0.3609], ["As", 0.1151, 0.125, 0.3145], ["As", 0.385, 0.375, 0.3145], ["As", 0.1151, 0.625, 0.3145], ["As", 0.385, 0.875, 0.3145], ["As", 0.6151, 0.125, 0.3145], ["As", 0.885, 0.375, 0.3145], ["As", 0.6151, 0.625, 0.3145], ["As", 0.885, 0.875, 0.3145], ["Ga", 0.0, 0.0, 0.2696], ["In", 0.25, 0.25, 0.2696], ["Ga", 0.0, 0.5, 0.2696], ["In", 0.25, 0.75, 0.2696], ["Ga", 0.5, 0.0, 0.2696], ["In", 0.75, 0.25, 0.2696], ["Ga", 0.5, 0.5, 0.2696], ["In", 0.75, 0.75, 0.2696], ["As", 0.1151, 0.375, 0.2246], ["As", 0.385, 0.125, 0.2246], ["As", 0.1151, 0.875, 0.2246], ["As", 0.385, 0.625, 0.2246], ["As", 0.6151, 0.375, 0.2246], ["As", 0.885, 0.125, 0.2246], ["As", 0.6151, 0.875, 0.2246], ["As", 0.885, 0.625, 0.2246], ["Ga", 0.0, 0.25, 0.1797], ["In", 0.25, 0.0, 0.1797], ["Ga", 0.0, 0.75, 0.1797], ["In", 0.25, 0.5, 0.1797], ["Ga", 0.5, 0.25, 0.1797], ["In", 0.75, 0.0, 0.1797], ["Ga", 0.5, 0.75, 0.1797], ["In", 0.75, 0.5, 0.1797], ["As", 0.1151, 0.125, 0.1348], ["As", 0.385, 0.375, 0.1348], ["As", 0.1151, 0.625, 0.1348], ["As", 0.385, 0.875, 0.1348], ["As", 0.6151, 0.125, 0.1348], ["As", 0.885, 0.375, 0.1348], ["As", 0.6151, 0.625, 0.1348], ["As", 0.885, 0.875, 0.1348], ["Ga", 0.0015, 0.999, 0.0888], ["In", 0.2487, 0.2517, 0.0891], ["Ga", 0.9946, 0.5026, 0.09], ["In", 0.2542, 0.7542, 0.0874], ["Ga", 0.4958, 0.0017, 0.0902], ["In", 0.7509, 0.2466, 0.089], ["Ga", 0.4939, 0.508, 0.0909], ["In", 0.7521, 0.7461, 0.0886], ["As", 0.1069, 0.3757, 0.0449], ["As", 0.3765, 0.1174, 0.0425], ["As", 0.1327, 0.8955, 0.0423], ["As", 0.3984, 0.633, 0.0411], ["As", 0.612, 0.3844, 0.049], ["As", 0.8647, 0.0993, 0.0443], ["As", 0.6199, 0.8846, 0.0438], ["As", 0.8878, 0.6253, 0.0414], ["Ga", 0.9934, 0.2256, 0.009], ["In", 0.2252, 0.0576, 0.9853], ["Ga", 0.0242, 0.7617, 0.0009], ["In", 0.2122, 0.5447, 0.0095], ["Ga", 0.4941, 0.2555, 0.0093], ["In", 0.7773, 0.9215, 0.9874], ["Ga", 0.5603, 0.7641, 0.9879], ["In", 0.7547, 0.4808, 0.9979], ["N", 0.9651, 0.9346, 0.7326], ["O", 0.4414, 0.012, 0.8414], ["N", 0.1713, 0.3867, 0.7901], ["N", 0.0318, 0.0868, 0.5741], ["O", 0.761, 0.4636, 0.6204], ["O", 0.844, 0.6594, 0.8018], ["N", 0.6077, 0.0775, 0.7097], ["O", 0.895, 0.6432, 0.5592], ["O", 0.9911, 0.9682, 0.8133], ["O", 0.7531, 0.2977, 0.6765], ["N", 0.417, 0.8912, 0.4804], ["Hf", 0.8577, 0.256, 0.8564], ["Hf", 0.2638, 0.5041, 0.7594], ["O", 0.7809, 0.0996, 0.8365], ["N", 0.6152, 0.7362, 0.603], ["Hf", 0.7644, 0.2092, 0.9484], ["Mg", 0.0486, 0.61, 0.6793], ["Hf", 0.5235, 0.2013, 0.7362], ["Hf", 0.5965, 0.0033, 0.8151], ["Hf", 0.6764, 0.8739, 0.5657], ["Mg", 0.7978, 0.328, 0.7353], ["O", 0.4775, 0.2131, 0.8835], ["Hf", 0.8847, 0.3404, 0.6353], ["O", 0.6091, 0.2107, 0.9731], ["N", 0.2686, 0.3231, 0.6187], ["Mg", 0.093, 0.876, 0.7755], ["N", 0.9246, 0.3718, 0.4962], ["Hf", 0.7111, 0.4717, 0.8961], ["O", 0.911, 0.6742, 0.7163], ["Hf", 0.1259, 0.5939, 0.9124], ["Hf", 0.578, 0.9114, 0.719], ["O", 0.658, 0.3842, 0.7633], ["N", 0.6995, 0.2903, 0.8989], ["Mg", 0.785, 0.9772, 0.8797], ["Mg", 0.5353, 0.3088, 0.9283], ["O", 0.029, 0.5883, 0.4913], ["Mg", 0.1913, 0.9162, 0.8901], ["N", 0.1549, 0.0365, 0.6634], ["Hf", 0.8967, 0.8475, 0.6867], ["O", 0.4636, 0.7242, 0.9428], ["O", 0.3282, 0.6773, 0.7825], ["Mg", 0.9437, 0.7451, 0.8419], ["N", 0.8668, 0.1665, 0.7417], ["N", 0.8919, 0.4453, 0.7677], ["Mg", 0.1288, 0.1719, 0.6261], ["O", 0.2517, 0.8948, 0.7432], ["O", 0.8268, 0.7057, 0.6391], ["O", 0.4387, 0.4393, 0.5427], ["O", 0.6845, 0.0377, 0.5821], ["O", 0.4699, 0.4905, 0.6279], ["Mg", 0.853, 0.0552, 0.6038], ["Mg", 0.7519, 0.6485, 0.6892], ["N", 0.1144, 0.08, 0.4782], ["O", 0.3953, 0.315, 0.9678], ["Mg", 0.4536, 0.5135, 0.8428], ["O", 0.2388, 0.2529, 0.8882], ["O", 0.8357, 0.5276, 0.9395], ["O", 0.49, 0.1625, 0.5459], ["Hf", 0.7472, 0.5059, 0.7999], ["Mg", 0.4929, 0.7233, 0.7972], ["N", 0.0754, 0.1433, 0.9696], ["O", 0.1287, 0.5472, 0.5716], ["O", 0.8531, 0.8309, 0.8808], ["N", 0.2297, 0.8942, 0.8291], ["O", 0.6689, 0.3068, 0.5129], ["Hf", 0.869, 0.0267, 0.7787], ["O", 0.2988, 0.5472, 0.9483], ["O", 0.7291, 0.9243, 0.7821], ["O", 0.2656, 0.1314, 0.8175], ["Mg", 0.9842, 0.4935, 0.5402], ["N", 0.9286, 0.8424, 0.9644], ["N", 0.4982, 0.3434, 0.6965], ["Hf", 0.4736, 0.8192, 0.6236], ["O", 0.641, 0.5311, 0.6881], ["Mg", 0.1354, 0.3828, 0.8503], ["Hf", 0.3469, 0.432, 0.6681], ["N", 0.3507, 0.7216, 0.6019], ["O", 0.2138, 0.5535, 0.859], ["Mg", 0.5237, 0.7474, 0.4928], ["Hf", 0.8463, 0.7214, 0.9255], ["O", 0.5681, 0.1705, 0.7967], ["N", 0.6036, 0.5998, 0.4701], ["O", 0.2077, 0.5474, 0.651], ["N", 0.6237, 0.6258, 0.7715], ["O", 0.4961, 0.9101, 0.5724], ["O", 0.3856, 0.5672, 0.7114], ["Hf", 0.6596, 0.1989, 0.5609], ["Mg", 0.0078, 0.3005, 0.7771], ["O", 0.3707, 0.1234, 0.7405], ["O", 0.4209, 0.4585, 0.7859], ["N", 0.0752, 0.7114, 0.8037], ["Mg", 0.1896, 0.6685, 0.6087], ["Hf", 0.3333, 0.9755, 0.7916], ["N", 0.6829, 0.7859, 0.9514], ["O", 0.1281, 0.5853, 0.7316], ["Mg", 0.4334, 0.0151, 0.532], ["Hf", 0.2258, 0.7168, 0.8318], ["N", 0.1107, 0.4198, 0.9203], ["Mg", 0.982, 0.0055, 0.9412], ["Mg", 0.765, 0.1258, 0.691], ["Hf", 0.9832, 0.5977, 0.7656], ["O", 0.2173, 0.7523, 0.8978], ["O", 0.8602, 0.3222, 0.9844], ["N", 0.1321, 0.6714, 0.9736], ["Hf", 0.3476, 0.119, 0.8762], ["N", 0.1176, 0.7944, 0.5711], ["Hf", 0.7543, 0.6132, 0.5934], ["Mg", 0.295, 0.9943, 0.6965], ["Mg", 0.6013, 0.457, 0.5106], ["O", 0.6745, 0.8157, 0.5094], ["O", 0.5711, 0.2939, 0.6013], ["N", 0.4994, 0.8955, 0.7759], ["N", 0.1075, 0.1626, 0.75], ["Hf", 0.2887, 0.3803, 0.9262], ["N", 0.4407, 0.8665, 0.6844], ["O", 0.4784, 0.6837, 0.8556], ["O", 0.4108, 0.6827, 0.5273], ["Mg", 0.7416, 0.7578, 0.7698], ["Mg", 0.0807, 0.2036, 0.9086], ["Hf", 0.611, 0.3912, 0.651], ["Hf", 0.5399, 0.4993, 0.739], ["O", 0.9159, 0.2462, 0.9135], ["Hf", 0.2935, 0.8039, 0.5466], ["Mg", 0.9461, 0.7641, 0.5995], ["O", 0.0759, 0.0358, 0.8923], ["Hf", 0.2423, 0.2419, 0.7649], ["O", 0.979, 0.6508, 0.8927], ["O", 0.9928, 0.4693, 0.6528], ["O", 0.8595, 0.0042, 0.6613], ["O", 0.9933, 0.2232, 0.6594], ["O", 0.8064, 0.0446, 0.9358], ["O", 0.608, 0.4731, 0.9473], ["N", 0.0164, 0.245, 0.8389], ["Mg", 0.464, 0.5497, 0.9405], ["Mg", 0.0909, 0.0861, 0.8331], ["O", 0.7238, 0.8109, 0.7091], ["Mg", 0.9183, 0.9937, 0.5289], ["O", 0.282, 0.9747, 0.553], ["Mg", 0.951, 0.4004, 0.9395], ["Mg", 0.5826, 0.2808, 0.8435], ["Mg", 0.9333, 0.2385, 0.5477], ["O", 0.0349, 0.7875, 0.6519], ["Mg", 0.1122, 0.9262, 0.618], ["Hf", 0.1681, 0.0917, 0.5353], ["O", 0.613, 0.4533, 0.8434], ["Hf", 0.5871, 0.7646, 0.894], ["O", 0.6321, 0.9095, 0.8665], ["O", 0.9914, 0.3609, 0.5831], ["O", 0.8121, 0.2252, 0.5955], ["O", 0.9712, 0.8782, 0.4891], ["Mg", 0.3403, 0.7524, 0.7245], ["Hf", 0.1273, 0.4323, 0.6133], ["Hf", 0.4706, 0.5883, 0.5744], ["O", 0.7046, 0.6476, 0.8851], ["O", 0.2001, 0.7572, 0.4966], ["O", 0.6299, 0.5551, 0.5565], ["O", 0.8523, 0.8915, 0.5741], ["Hf", 0.386, 0.2943, 0.5663], ["O", 0.4241, 0.4378, 0.8956], ["O", 0.8223, 0.1309, 0.52], ["Mg", 0.2942, 0.725, 0.9501], ["N", 0.2609, 0.2379, 0.5273], ["Hf", 0.0425, 0.7409, 0.5163], ["Hf", 0.0243, 0.0933, 0.7028], ["O", 0.8316, 0.4301, 0.8515], ["O", 0.2993, 0.0177, 0.924], ["O", 0.273, 0.366, 0.7191]]}, "definitions": "The barrier for holes is the channel's valence edge less the insulator's, and that for electrons is the insulator's conduction edge less the channel's. By our own rule, the glass's valence edge passes over one filled level for every 20 anions, which in oxides usually puts it 0.2 to 0.7 eV under the highest, and with nitrogen can put it further. Its conduction edge passes over up to as many empty levels that are spread over fewer than ten atoms.", "run_times": ["r²SCAN and HSE06 on the channel's crystal in our DFT code (8 atoms): 279 s on 16 vCPUs (AMD EPYC).", "melt, quench and vibrations of the glass with PET-MAD, 6 runs (115 atoms): 2,309 to 3,335 s each on 4 vCPUs (AMD EPYC).", "r²SCAN relaxation of the glass in our DFT code, 6 runs (115 atoms): 183 to 632 s each on 16 vCPUs (AMD EPYC, Intel Xeon).", "levels of the glass in our DFT code, once with HSE06 and twice with dielectric-dependent PBE0, 6 runs (115 atoms): 439 to 1,338 s each on 16 vCPUs (AMD EPYC, Intel Xeon).", "melt and quench of the insulator on the channel with PET-MAD, 10 runs (255 atoms): 641 to 2,987 s each on 16 vCPUs (AMD EPYC, Intel Xeon).", "r²SCAN relaxation of the stack in our DFT code, 10 runs (255 atoms): 473 to 899 s each on 16 vCPUs (AMD EPYC, Intel Xeon)."]}